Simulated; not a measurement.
{"formula": "BaSb2Se4", "space_group": "P2_1/c", "property": "point defect", "of": {"defect": "Ba vacancy", "site": ["Ba", "4e", 0.1572, 0.1913, 0.1053]}, "method": {"name": "HSE06 supercell at one k-point, with the atoms held where r²SCAN+rVV10 left them after a search in PBEsol, and corrected for its size", "program": "VASP 6.6.1, with our DFT code for the band gap and the permittivities, and pydefect 0.10.1 for the correction"}, "notes": ["Charges from +2 to −2 were calculated, in a supercell of 112 atoms whose images lie 12.5 Å apart. There, at one mean-value k-point, away from Γ, VASP relaxed 55 defect structures with PBEsol, and then, with r²SCAN+rVV10, the best at each charge that the defect held. A relaxation stops, often at its first step in the second functional, once it is predicted to gain under 4 meV more in the first or 8 meV in the second, and that gain is counted. One that runs out of steps may have up to 50 meV left. The size correction (after Kumagai and Oba) uses a static permittivity of 17 to 50 by axis. Of two sites it is on the one that is lowest at a charge of −2, by 0.24 eV in PBEsol. Its other charges were started only there, and on another site its levels may differ.", "Only the nearest neighbours are listed, so longer bonds may be left out.", "The remaining notes are on the crystal's structure and ground state.", "The gap in r²SCAN+rVV10 is typically 20 to 30% too narrow, by our tests."], "caution": "Some of these results are doubtful; see the notes after them.", "values": {"host_band_gap_eV": 1.64, "stable_charges": [2, 0, -2], "transition_levels": [{"charges": "+2/0", "above_valence_band_eV": 0.13, "below_conduction_band_eV": 1.51}, {"charges": "0/-2", "above_valence_band_eV": 0.45, "below_conduction_band_eV": 1.2}]}, "structure": {"cell": {"a": 8.572, "b": 20.863, "c": 12.495, "beta": 132.21}, "sites": [["Ba", "4e", 0.1572, 0.1913, 0.1053], ["Ba", "4e", 0.3378, 0.7039, 0.8951], ["Sb", "4e", 0.0106, 0.5058, 0.3551], ["Sb", "4e", 0.1611, 0.6224, 0.1422], ["Sb", "4e", 0.3773, 0.1108, 0.882], ["Sb", "4e", 0.3956, 0.0347, 0.5936], ["Se", "4e", 0.0168, 0.0362, 0.6654], ["Se", "4e", 0.1906, 0.6454, 0.3595], ["Se", "4e", 0.2017, 0.2172, 0.8564], ["Se", "4e", 0.2321, 0.1553, 0.5717], ["Se", "4e", 0.2343, 0.5879, 0.6787], ["Se", "4e", 0.3174, 0.7301, 0.1461], ["Se", "4e", 0.3643, 0.0584, 0.0695], ["Se", "4e", 0.3978, 0.0758, 0.3967]], "relaxed_in": "r²SCAN+rVV10", "starting_structure": "a measured one from the Crystallography Open Database"}, "ground_state": {"method": "r²SCAN+rVV10", "program": "our DFT code", "energy_above_hull_meV_per_atom": 0, "magnetic_order": "none"}, "notes_on_the_results": {"notes": ["VASP then ran HSE06 on five of the defect's structures and on the perfect cell, with the atoms held. Those are the states that were stable in r²SCAN or might become so, and the hybrid hasn't tested any other charge. The valence-band top is the perfect cell's highest level, moved by r²SCAN's step from its k-point to the true top, and the gap of 1.6 eV is HSE06's by our DFT code. These values leave out spin–orbit coupling, which narrows the ground state's gap by 0.07 eV.", "As the Fermi level rises through the gap, the defect's charge goes from +2 to 0, then −2. (+2/0) lies 0.13 eV above the valence-band top and 1.51 eV below the conduction-band bottom. It takes more than one electron at once (negative U), and there the charge +1 lies 0.90 eV higher. (0/−2) lies 0.45 eV above the valence-band top and 1.20 eV below the conduction-band bottom. It takes more than one electron at once (negative U), and there the charge −1 lies 0.35 eV higher by a hydrogen-like estimate.", "Counting from the valence-band top, the study from r²SCAN+rVV10's energies, in the same gap, has (+2/0) at 0.05 eV; (0/−2) at 0.39 eV.", "At a charge of −2, its 9 nearest Se (at first 3.34 to 3.64 Å away) move by up to 0.3 Å outwards and 0.1 Å inwards. At a charge of 0, one Se atom nearby moves 2.4 Å, and then has 1 Se at 2.42 Å and 1 Sb at 2.67 Å. At a charge of +2, one Se atom nearby moves 3.2 Å, into the empty site, and then has 2 Se at 2.38 to 2.46 Å.", "At a charge of 0 or above, the vacancy's holes can bond the anions around it in many ways. So further starting structures brought those anions together, or moved one towards the empty site. The most promising new structures, if any, were also relaxed in r²SCAN+rVV10, and count where it finds them clearly lower. A still lower one isn't ruled out. That near the valence-band top, and at so high a charge, (+2/0) may not lie in the gap at all, given the error of the correction for the cell's size."], "on_the_method": {"known_error": "This sort of defect wasn't checked systematically, but donors' levels deeper than 0.1 eV were 0.3 eV from measured ones on average, and anion vacancies' 0.5 eV."}}, "run_times": {"this_property": ["Our DFT code, r²SCAN single point, 2 runs (56 atoms): 21 s (8 k-points) and 43 s (24 k-points) on 16 vCPUs (AMD EPYC).", "Our DFT code, r²SCAN single point with band energies, 6 runs (56 atoms, 8 k-points): from 32 s (bands at 11 k-points) to 1.9 min (bands at 53 k-points) on 16 vCPUs (AMD EPYC), summing to 7.0 min.", "Our DFT code, r²SCAN single point with band energies (56 atoms, 16 k-points, bands at 4 k-points): 3.2 min on 4 vCPUs (Intel Xeon).", "Our DFT code, HSE06 single point with band energies (56 atoms, 4 k-points, bands at 3 k-points): 95 min on 32 vCPUs (Intel Xeon).", "Our DFT code, r²SCAN DFPT Γ-point phonons, permittivity and Born charges with their ground state (56 atoms, 12 k-points, further k-points of its own for the field's response): 17 min on 16 vCPUs (AMD EPYC).", "Our DFT code, r²SCAN DFPT Γ-point phonons with their ground state (56 atoms, 36 k-points): 32 s on one H100 GPU.", "pydefect, finite-size charge corrections, 41 runs: 2 to 8 s each on 4 vCPUs (AMD EPYC), summing to 2.2 min.", "Its runs, timed or not, include those on the perfect crystal, and the semilocal search for the defect's structures."]}}